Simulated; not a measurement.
{"formula": "Rb3DySc2Te6", "space_group": "C2/m", "property": "effective masses", "method": {"name": "r²SCAN+rVV10 without spin–orbit coupling or phonons, as the bare bands' conductivity masses, averaged over each edge's carriers at 300 K", "program": "Our DFT code and BoltzTraP2 26.3.1", "known_error": "We have no test with 4f electrons in the core, and in our tests against HSE06 with spin–orbit coupling, r²SCAN's mean masses were 8% off for the electrons of 12 semiconductors and 13% off for the holes of nine, which were mostly too light."}, "notes": ["A carrier's mass is the harmonic mean over directions.", "The distance to the next band is the least at one k-point, among the states within 0.1 eV of the edge.", "Spin–orbit coupling on its heavy atoms can change the masses markedly.", "Real 4f levels, which are left out, can lie within the gap, and then take the place of a band edge.", "Coordinates of k are in the reciprocal axes of the conventional cell.", "The remaining notes are on the crystal's structure and ground state.", "Dy is calculated as trivalent, with its 4f electrons held in the core, so their moment and levels are left out. Its PAW file is pslibrary's, regenerated with an added f projector that was set by agreement with VASP.", "The ground state leaves out spin–orbit coupling, which may narrow its gap.", "The gap in r²SCAN+rVV10 is typically 20 to 30% too narrow, by our tests."], "values": {"electron_mass_mₑ": 0.64, "electron_masses_by_direction_mₑ": {"along b": 0.54, "at 2° from a": 0.55, "at 2° from the normal to the ab plane": 1.0}, "electron_density_of_states_mass_mₑ": 1.7, "effective_density_of_conduction_states_at_300_K_per_cm3": 5.6e+19, "conduction_bottom_at": "zone-boundary point k = (0, 1, 0)", "distance_to_the_next_conduction_band_eV": 0.11, "hole_mass_mₑ": 0.48, "hole_masses_by_direction_mₑ": {"along a": 0.34, "along b": 0.34, "normal to the ab plane": 2.9}, "hole_density_of_states_mass_mₑ": 0.96, "effective_density_of_valence_states_at_300_K_per_cm3": 2.3e+19, "valence_top_at": "Γ", "distance_to_the_next_valence_band_eV": 0.0}, "structure": {"cell": {"a": 7.555, "b": 13.083, "c": 8.775, "beta": 106.69}, "sites": [["Rb", "2a", 0, 0, 0], ["Rb", "4g", 0, 0.3372, 0], ["Dy", "2d", 0, 0.5, 0.5], ["Sc", "4h", 0, 0.1672, 0.5], ["Te", "4i", 0.2203, 0, 0.6936], ["Te", "8j", 0.2373, 0.3279, 0.6953]], "relaxed_in": "r²SCAN+rVV10", "starting_structure": "a calculated one from the Alexandria database"}, "ground_state": {"method": "r²SCAN+rVV10", "program": "our DFT code", "energy_above_hull_meV_per_atom": 4, "magnetic_order_without_4f_moments": "none"}, "notes_on_the_results": {"notes": ["Two bands meet at the valence top, to within 5 meV."]}, "run_times": {"this_property": ["Our DFT code, r²SCAN+rVV10 single point with band energies, 6 runs (12 atoms, 3×3×3 k-mesh): from 12 s (bands at 259 k-points) to 32 s (bands at 300 k-points) on 16 vCPUs, summing to 1.9 min.", "BoltzTraP2, band interpolation and Boltzmann transport (12 atoms, 6 bands, 647 irreducible k-points): 28 s on 4 vCPUs (Intel Xeon).", "Together these used 33 vCPU-minutes."]}}